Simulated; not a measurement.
{"formula": "Ti6In2N", "space_group": "P-3m1", "property": "magnetic moments under pressure", "method": {"name": "r²SCAN, from cells of slightly less and more volume with the shape and atoms relaxed, at 0 K", "program": "dft", "known_error": "In our tests of r²SCAN on three strongly magnetic metals, the net moment's fall with pressure was within 12% of the measured one in two of them, but three times too small in YFe₂, and in 29 crystals whose d ln m/d ln V was 1 or more, another meta-GGA found no magnetic order in half, and typically differed by a factor of two in the rest."}, "caution": "The crystal's structure or ground state is in some doubt; see the notes after the results.", "values": {"log_moment_slope_with_log_volume": 2.87, "hydrostatic_bulk_modulus_GPa": 118}, "structure": {"cell": {"a": 5.94, "c": 4.812}, "sites": [["Ti", "6i", 0.1629, 0.8371, 0.2561], ["In", "2d", "1/3", "2/3", 0.7544], ["N", "1a", 0, 0, 0]], "relaxed_in": "r²SCAN", "starting_structure": "a guess, made by putting other elements into another crystal's structure, and relaxing or resizing it with learned potentials"}, "ground_state": {"method": "r²SCAN", "program": "dft", "energy_above_hull_meV_per_atom": 0, "magnetic_order": "antiferromagnetic"}, "notes_on_the_results": {"notes": ["With 2% less and more volume (steps of 0.02 in ln V), and the shape and atoms relaxed, in the same magnetic order, the pressure changes by +2.48 and −2.25 GPa, which is a bulk modulus of 118 GPa. Each 1% of volume changes a by 0.36% and c by 0.27%.", "The integral of the spin density's size, which is 0.45 μB per atom, changes by −5.66% when squeezed and by +5.82% when stretched, so d ln m/d ln V is 2.87.", "The remaining notes are on the crystal's structure and ground state.", "DFT often gives a metal weak moments that the real one lacks, so this one's may not be real.", "In its magnetic order, a distortion strains the crystal by up to 2.0% and shifts atoms by up to 0.08 Å, which is averaged out in the structure that is given."]}, "run_times": {"this_property": ["r²SCAN relaxation in a fixed cell, 9 runs (18 atoms, 300 k-points, spin-polarised): from 50 s (3 steps) to 94 s (4 steps) on 16 vCPUs (AMD EPYC), summing to 10 min."]}}